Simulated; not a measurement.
{"formula": "SrGeS2", "space_group": "Pm", "property": "piezoelectric response", "method": {"name": "r²SCAN, from the Berry phases and stresses of strained cells, the Born charges and the vibrations at Γ, at 0 K", "program": "dft", "known_error": "In our tests of r²SCAN on three crystals like wurtzite, d₃₃ was 2 to 20% from the measured one, and a soft crystal's coefficients, or those whose electrons' and atoms' parts largely cancel, can be much further off."}, "notes": ["The coefficients are the independent ones of one domain, in Voigt's notation, with x along a and y in the plane of a and b. e is for a held strain, and d for a free crystal. Both change sign in the inverted crystal."], "structure": {"cell": {"a": 4.174, "b": 4.06, "c": 5.79, "beta": 106.62}, "sites": [["Sr", "1a", 0, 0, 0], ["Ge", "1b", 0.369, 0.5, 0.4667], ["S", "1a", 0.7091, 0, 0.4406], ["S", "1b", 0.4555, 0.5, 0.873]], "relaxed_in": "r²SCAN", "starting_structure": "a calculated one from the Alexandria database"}, "values": {"largest_longitudinal_e_C_per_m2": 0.52, "largest_longitudinal_d_pC_per_N": 8.4, "largest_shear_d_pC_per_N": 15.2, "size_of_hydrostatic_d_pC_per_N": 4.5, "largest_longitudinal_g_mV_m_per_N": 76.7, "largest_thickness_coupling_k2_percent": 1.8, "largest_shear_thickness_coupling_k2_percent": 3.3, "largest_clamped_film_e31f_C_per_m2": 0.51, "largest_harvesting_figure_GPa": 2.5, "e_C_per_m2": {"e11": 0.3, "e12": -0.36, "e13": 0.02, "e15": -0.19, "e24": -0.31, "e26": -0.26, "e31": -0.15, "e32": -0.05, "e33": -0.23, "e35": -0.26}, "d_pC_per_N": {"d11": 7.2, "d12": -8.0, "d13": 0.1, "d15": -6.2, "d24": -9.4, "d26": -6.1, "d31": -3.3, "d32": 1.8, "d33": -3.0, "d35": -13.8}, "elastic_constants_GPa": {"C11": 77.1, "C12": 38.3, "C13": 25.4, "C22": 80.5, "C23": 27.0, "C33": 96.0, "C44": 34.2, "C55": 21.7, "C66": 43.9, "C15": -7.4, "C25": -0.4, "C35": -6.7, "C46": -1.4}}, "ground_state": {"method": "r²SCAN", "program": "dft", "energy_above_hull_meV_per_atom": 68, "magnetic_order": "none"}, "notes_on_the_results": {"notes": ["The longitudinal e is largest in size along (x, y, z) = (0.44, 0.69, 0.58), at −0.52 C/m². Of that, −0.53 comes from the electrons with the atoms held, and +0.01 from the atoms' shifts.", "A plate's most nearly longitudinal thickness vibration has a coupling k² of up to 1.8%, with the plate's normal along (x, y, z) = (0.62, 0.00, 0.78). Along it, the static permittivity with the cell held is 13.1, and the stiffness against stretching is 67 GPa. A shear thickness vibration's k² is up to 3.3%, with the normal along (x, y, z) = (0.13, 0.00, 0.99). Its motion is along (x, y, z) = (1.00, 0.00, 0.00), with an e of 0.29 C/m² in size and a stiffness at zero field of 20.8 GPa. The static permittivity along that normal is 13.4.", "In a film that its substrate holds in the plane, the transverse coefficient e₃₁,f, which is the charge on its faces for a stretch in the plane, is up to 0.51 C/m² in size, with the film's normal along (x, y, z) = (−0.98, 0.00, 0.17). With that normal, e₃₁,f is +0.51 C/m² for a stretch along (x, y, z) = (0.00, 1.00, 0.00), against +0.12 for one across that. Of the +0.51, +0.66 comes from the electrons with the atoms held, and −0.15 from the atoms' shifts, to which the vibration at 92 cm⁻¹ (40% Ge, 40% Sr and 21% S, by kinetic energy) gives −0.11. The harvesting figure e₃₁,f²/ε is up to 2.5 GPa, with the normal along (x, y, z) = (−0.98, 0.00, 0.18), where the film's relative permittivity is 11.5.", "In size, the largest longitudinal d is 8.4 pC/N, along (x, y, z) = (0.48, 0.48, 0.73). The largest voltage coefficient g of a plate with electrodes on its faces, which is d over the free crystal's permittivity, both along its normal, is 76.7 mV m/N, along (x, y, z) = (−0.98, 0.00, 0.19). The largest shear coefficient of any cut is 15.2 pC/N in size, with the field along (x, y, z) = (−0.58, 0.00, 0.82), and the shear in the plane normal to the field. The hydrostatic coefficient, which is the polarisation that an equal pressure on all sides gives, is 4.5 pC/N in size.", "The remaining notes are on the crystal's structure and ground state.", "At its size, the gap in r²SCAN is typically 20 to 40% too narrow, by our tests, and can be under half the real one."]}, "run_times": {"this_property": ["r²SCAN DFPT Γ-point phonons, permittivity and Born charges with their ground state (4 atoms, 240 k-points, 968-point k-mesh for the density and further k-points of its own for the field's response): 38 s on 16 vCPUs (AMD EPYC).", "r²SCAN single point with Berry-phase polarisation, 9 runs (4 atoms, 384 k-points): 21 to 36 s each on 4 vCPUs (Intel Xeon), summing to 3.9 min.", "Together these used 26 vCPU-minutes."]}}